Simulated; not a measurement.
{"material": "amorphous Si₀.₈Zr₀.₂O₂ on GaN", "family": "amorphous insulators on GaN and silicon carbide", "design": {"channel": "GaN", "host": "Si", "guest": "Zr", "share": 0.2, "nitrogen": 0}, "what": "one cell of amorphous Si₀.₈Zr₀.₂O₂", "formula": "Zr7O70Si28", "method": "Quenched from the melt with the learned potential PET-MAD, which also gave the vibrations, and relaxed with its cell in r²SCAN (our DFT code). The gap with vibrations is from one snapshot, so its difference from the gap at rest is noisy. A gap is at Γ. It passes over one filled level for every 20 anions, and up to as many empty ones that are spread over fewer than ten atoms. The optical permittivity is from r²SCAN in VASP.", "check_against_measurements": {"summary": "Barriers for holes were compared with 18 photoemission values from three groups, mostly of simple oxides on GaN. A change of insulator within one group's values was 0.63 eV off, against 1.03 eV for predicting no change, but among the metal oxides alone it was hardly better than predicting no change. Barriers for electrons failed the same check (1.6 eV off, no better than no change), and oxynitrides, the interface's own dipole and the other properties are unchecked.", "properties": {"barrier for holes": {"bar": "missed, with an error in a change of 0.63 eV, where 0.5 was allowed and predicting no change gives 1.03", "least_change_taken_as_resolved": "0.65 eV"}}, "failed": {"barrier for electrons": "an error in a change of 1.63 eV, against a bar of 0.50 and 1.60 for predicting no change"}}, "known_limit": "Against 12 measured cases on GaN and SiC, ten of this method's conduction edges were within about 0.8 eV, as often high as low. MgO's was about 3 eV too low, and that of an oxide of Al and Ti 1.5 eV too high. So a change in the barrier for electrons between insulators was no better than predicting none.", "caveats": ["By our own rule, a cell is partly crystallised if its cations' strongest Bragg peak is over half a perfect crystal's. Glassy ones have 0.15 to 0.4 of it, and some lie between.", "The hybrid's gaps of these glasses can miss those of real films by about 2 eV either way. Silica's is 9.9 eV against a measured 8.9 (Afanas'ev and Stesmans, 2000), and MgO's barriers on GaN are 2.3 eV for holes and 0.1 for electrons, against a measured 1.2 and 2.8 (Supardan and colleagues, 2019)."], "quench_ps": 13.8, "partly_crystallised": false, "density_g_cm3": 2.663, "optical_permittivity_zz": 2.408, "gap_ev": {"r2scan": 5.543, "hse06": 6.689, "dielectric_dependent_pbe0": 9.404, "dielectric_dependent_pbe0_with_vibrations": 8.656}, "cations": {"Si": {"anions_around": 4.036, "median_bond_angstrom": 1.619}, "Zr": {"anions_around": 4.857, "median_bond_angstrom": 1.999}}, "largest_force_left_ev_angstrom": 0.026, "structure_from_learned_potential": {"lattice_angstrom": [[11.646, 0.0, 0.0], [0.0, 11.646, 0.0], [0.0, 0.0, 11.646]], "sites_fractional": [["O", 0.4347, 0.8552, 0.7064], ["O", 0.5312, 0.6625, 0.614], ["O", 0.0476, 0.9109, 0.9264], ["O", 0.4133, 0.1774, 0.6615], ["O", 0.6422, 0.9817, 0.8693], ["O", 0.412, 0.0031, 0.8716], ["O", 0.2669, 0.5179, 0.8777], ["Zr", 0.2044, 0.8162, 0.4237], ["Si", 0.0022, 0.0262, 0.2448], ["O", 0.7892, 0.2819, 0.917], ["Si", 0.548, 0.2145, 0.6393], ["O", 0.5527, 0.3061, 0.5323], ["O", 0.1433, 0.1119, 0.925], ["Zr", 0.0612, 0.6842, 0.6641], ["Zr", 0.5453, 0.4895, 0.5996], ["O", 0.7514, 0.3891, 0.1129], ["Si", 0.3415, 0.9266, 0.7799], ["O", 0.0566, 0.6929, 0.8697], ["O", 0.8923, 0.7418, 0.0894], ["O", 0.6253, 0.9077, 0.393], ["Si", 0.6719, 0.4111, 0.2234], ["Si", 0.5326, 0.0452, 0.9272], ["Si", 0.2936, 0.4158, 0.9662], ["O", 0.8141, 0.5126, 0.9359], ["O", 0.6035, 0.2974, 0.2628], ["O", 0.2189, 0.6356, 0.7015], ["Si", 0.4917, 0.9099, 0.1451], ["O", 0.4244, 0.1464, 0.3932], ["O", 0.6258, 0.7687, 0.7925], ["O", 0.4016, 0.3441, 0.9193], ["Si", 0.2571, 0.8375, 0.1248], ["O", 0.9777, 0.4333, 0.2952], ["O", 0.31, 0.4675, 0.0925], ["O", 0.0099, 0.0608, 0.1085], ["Zr", 0.8629, 0.2241, 0.78], ["O", 0.5505, 0.181, 0.9122], ["Si", 0.9482, 0.9218, 0.8036], ["O", 0.1881, 0.3262, 0.9607], ["O", 0.1202, 0.9463, 0.4884], ["Si", 0.6972, 0.0528, 0.5999], ["O", 0.7901, 0.7803, 0.2922], ["O", 0.3911, 0.483, 0.6798], ["O", 0.5784, 0.5132, 0.2048], ["Zr", 0.9348, 0.62, 0.9805], ["Si", 0.8813, 0.1491, 0.4271], ["Si", 0.5162, 0.579, 0.3118], ["Si", 0.2795, 0.1436, 0.658], ["O", 0.2674, 0.0108, 0.6995], ["O", 0.832, 0.8523, 0.8442], ["O", 0.3374, 0.3772, 0.2972], ["Zr", 0.4704, 0.9831, 0.4214], ["O", 0.1089, 0.7022, 0.5056], ["Si", 0.9109, 0.7693, 0.2261], ["Si", 0.1407, 0.2382, 0.8649], ["O", 0.7546, 0.4612, 0.3233], ["O", 0.5133, 0.4921, 0.4232], ["O", 0.0168, 0.533, 0.0942], ["O", 0.3844, 0.5982, 0.2694], ["O", 0.8641, 0.3503, 0.6714], ["O", 0.6066, 0.8367, 0.1745], ["O", 0.1817, 0.7525, 0.0405], ["O", 0.9308, 0.5752, 0.6921], ["Si", 0.0387, 0.541, 0.2326], ["Si", 0.5056, 0.7353, 0.7271], ["O", 0.0017, 0.1443, 0.4971], ["O", 0.247, 0.8422, 0.8415], ["O", 0.435, 0.9621, 0.2574], ["O", 0.7117, 0.507, 0.6344], ["O", 0.9853, 0.8871, 0.2473], ["O", 0.6095, 0.4075, 0.9392], ["Si", 0.6537, 0.8066, 0.3034], ["Zr", 0.4723, 0.3006, 0.3701], ["O", 0.4233, 0.6608, 0.8115], ["O", 0.2146, 0.2277, 0.7473], ["O", 0.9853, 0.6627, 0.2771], ["O", 0.0132, 0.2733, 0.8347], ["O", 0.2092, 0.9631, 0.0805], ["O", 0.8913, 0.0857, 0.3032], ["Si", 0.1027, 0.0198, 0.0151], ["O", 0.9185, 0.0532, 0.7842], ["O", 0.1733, 0.536, 0.2599], ["Si", 0.1197, 0.0806, 0.4593], ["O", 0.7908, 0.0786, 0.5038], ["Si", 0.8707, 0.4147, 0.3817], ["O", 0.8945, 0.4863, 0.4962], ["O", 0.5524, 0.3233, 0.7397], ["O", 0.6862, 0.1653, 0.6878], ["O", 0.2216, 0.1468, 0.5294], ["O", 0.5285, 0.0125, 0.0601], ["Si", 0.7031, 0.8826, 0.7947], ["Si", 0.3011, 0.4914, 0.2292], ["Si", 0.8475, 0.4814, 0.6283], ["Si", 0.1422, 0.7926, 0.9146], ["O", 0.114, 0.0761, 0.3157], ["Si", 0.5282, 0.3137, 0.8775], ["O", 0.0156, 0.8485, 0.7097], ["O", 0.3544, 0.8693, 0.4732], ["O", 0.5661, 0.0747, 0.5575], ["O", 0.5839, 0.6934, 0.3456], ["O", 0.2236, 0.8115, 0.2541], ["Si", 0.3252, 0.5716, 0.7632], ["O", 0.3909, 0.8291, 0.0888], ["Si", 0.7434, 0.3988, 0.9749], ["O", 0.7209, 0.9331, 0.6644], ["O", 0.8473, 0.2803, 0.4076]]}, "structure_after_r2scan": {"lattice_angstrom": [[11.595, -0.157, 0.006], [-0.157, 11.638, -0.205], [0.006, -0.205, 11.766]], "sites_fractional": [["O", 0.4264, 0.8536, 0.6974], ["O", 0.5265, 0.661, 0.6097], ["O", 0.0468, 0.9136, 0.9248], ["O", 0.4147, 0.1656, 0.6643], ["O", 0.6457, 0.9957, 0.8556], ["O", 0.4134, 0.9976, 0.8716], ["O", 0.2718, 0.5207, 0.8843], ["Zr", 0.1907, 0.8193, 0.4159], ["Si", 0.0081, 0.027, 0.2465], ["O", 0.7894, 0.2758, 0.9156], ["Si", 0.5469, 0.2128, 0.639], ["O", 0.5446, 0.3056, 0.536], ["O", 0.1398, 0.1168, 0.929], ["Zr", 0.0636, 0.6805, 0.665], ["Zr", 0.5436, 0.4889, 0.6019], ["O", 0.7484, 0.3802, 0.1146], ["Si", 0.3382, 0.9241, 0.7781], ["O", 0.0529, 0.6917, 0.867], ["O", 0.8977, 0.7367, 0.0918], ["O", 0.6215, 0.9103, 0.389], ["Si", 0.6703, 0.4059, 0.2251], ["Si", 0.5354, 0.0438, 0.9256], ["Si", 0.2958, 0.4207, 0.9711], ["O", 0.8215, 0.5046, 0.9437], ["O", 0.5992, 0.2937, 0.2664], ["O", 0.2158, 0.6222, 0.7037], ["Si", 0.496, 0.9035, 0.1388], ["O", 0.4145, 0.147, 0.3922], ["O", 0.6206, 0.7791, 0.7839], ["O", 0.4018, 0.3475, 0.9234], ["Si", 0.2561, 0.841, 0.1202], ["O", 0.9791, 0.438, 0.301], ["O", 0.3116, 0.4741, 0.0977], ["O", 0.0157, 0.0599, 0.1127], ["Zr", 0.865, 0.2233, 0.7769], ["O", 0.5441, 0.1815, 0.9228], ["Si", 0.9516, 0.9249, 0.7992], ["O", 0.1873, 0.3311, 0.9652], ["O", 0.1041, 0.9471, 0.4864], ["Si", 0.6951, 0.0539, 0.5903], ["O", 0.7921, 0.7859, 0.2902], ["O", 0.3921, 0.4774, 0.6859], ["O", 0.5784, 0.5073, 0.2092], ["Zr", 0.9456, 0.6129, 0.986], ["Si", 0.8831, 0.1523, 0.4246], ["Si", 0.5209, 0.5762, 0.3177], ["Si", 0.2786, 0.1385, 0.6642], ["O", 0.2605, 0.0077, 0.7059], ["O", 0.8293, 0.8624, 0.8342], ["O", 0.3356, 0.3793, 0.2966], ["Zr", 0.4648, 0.9861, 0.4119], ["O", 0.1127, 0.7022, 0.5082], ["Si", 0.9137, 0.7698, 0.2269], ["Si", 0.1409, 0.2404, 0.8682], ["O", 0.7555, 0.4598, 0.3232], ["O", 0.516, 0.4897, 0.4259], ["O", 0.0232, 0.5307, 0.1012], ["O", 0.3899, 0.6001, 0.2786], ["O", 0.8627, 0.3484, 0.6714], ["O", 0.6031, 0.8258, 0.1755], ["O", 0.1738, 0.7567, 0.0367], ["O", 0.9303, 0.5734, 0.6959], ["Si", 0.0415, 0.5441, 0.2383], ["Si", 0.5003, 0.7387, 0.7207], ["O", 0.0034, 0.1536, 0.4948], ["O", 0.2448, 0.8382, 0.839], ["O", 0.4405, 0.9665, 0.2471], ["O", 0.7091, 0.5042, 0.6426], ["O", 0.9921, 0.8877, 0.2484], ["O", 0.613, 0.406, 0.9414], ["Si", 0.6544, 0.8062, 0.3028], ["Zr", 0.4663, 0.3011, 0.3711], ["O", 0.4216, 0.6658, 0.808], ["O", 0.2194, 0.2265, 0.7547], ["O", 0.9876, 0.6672, 0.281], ["O", 0.0158, 0.2773, 0.8328], ["O", 0.2147, 0.9669, 0.0751], ["O", 0.896, 0.0855, 0.3022], ["Si", 0.106, 0.0223, 0.0159], ["O", 0.9277, 0.0559, 0.7772], ["O", 0.1764, 0.5422, 0.2678], ["Si", 0.1174, 0.0814, 0.4623], ["O", 0.7921, 0.0806, 0.4987], ["Si", 0.8696, 0.4157, 0.3831], ["O", 0.8888, 0.4863, 0.5004], ["O", 0.551, 0.3165, 0.7453], ["O", 0.6857, 0.166, 0.6814], ["O", 0.2206, 0.143, 0.5379], ["O", 0.5435, 0.9979, 0.0516], ["Si", 0.7027, 0.8919, 0.7833], ["Si", 0.3025, 0.4949, 0.2341], ["Si", 0.845, 0.4786, 0.632], ["Si", 0.1377, 0.795, 0.9122], ["O", 0.1202, 0.0771, 0.3199], ["Si", 0.5268, 0.3113, 0.8813], ["O", 0.021, 0.8465, 0.7111], ["O", 0.3414, 0.8795, 0.4637], ["O", 0.5649, 0.0765, 0.5478], ["O", 0.5938, 0.6903, 0.3509], ["O", 0.223, 0.8167, 0.2478], ["Si", 0.3243, 0.5683, 0.7666], ["O", 0.3893, 0.8257, 0.0828], ["Si", 0.7455, 0.392, 0.9784], ["O", 0.7188, 0.9364, 0.6534], ["O", 0.8463, 0.2808, 0.4043]]}, "run_times": ["r²SCAN and HSE06 on the channel's crystal in our DFT code (4 atoms): 11 s on 16 vCPUs (Intel Xeon).", "melt, quench and vibrations of the glass with PET-MAD, 6 runs (105 atoms): 2,096 to 2,919 s each on 4 vCPUs (AMD EPYC).", "r²SCAN relaxation of the glass in our DFT code, 6 runs (105 atoms): 147 to 298 s each on 16 vCPUs (AMD EPYC, Intel Xeon).", "levels of the glass in our DFT code, once with HSE06 and twice with dielectric-dependent PBE0, 6 runs (105 atoms): 172 to 448 s each on 16 vCPUs (AMD EPYC, Intel Xeon).", "melt and quench of the insulator on the channel with PET-MAD, 10 runs (297 atoms): 1,049 to 2,333 s each on 16 vCPUs (AMD EPYC, Intel Xeon).", "r²SCAN relaxation of the stack in our DFT code, 10 runs (387 atoms): 386 to 606 s each on 16 vCPUs (AMD EPYC, Intel Xeon)."]}